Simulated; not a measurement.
{"formula": "BaZnF4", "space_group": "Cmc2_1", "property": "point defect", "of": {"defect": "interstitial Zn"}, "method": {"name": "HSE06 supercell at one k-point, with the atoms held where r²SCAN left them after a search in PBEsol, and corrected for its size", "program": "VASP 6.6.1, with our DFT code for the band gap and the permittivities, and pydefect 0.10.1 for the correction"}, "notes": ["Charges from +2 to 0 were calculated, in a supercell of 48 atoms whose images lie 9.5 Å apart. There, at one mean-value k-point, away from Γ, VASP relaxed seven defect structures with PBEsol, and then, with r²SCAN, the best at each charge that the defect held. A relaxation stops, often at its first step in the second functional, once it is predicted to gain under 4 meV more in the first or 8 meV in the second, and that gain is counted. One that runs out of steps may have up to 50 meV left. The size correction (after Kumagai and Oba) uses a static permittivity of 9.7 to 16.3 by axis.", "Only its likeliest places were calculated, so a lower one may have been missed. Only the nearest neighbours are listed, so longer bonds may be left out.", "The remaining notes are on the crystal's structure and ground state.", "The gap of a halide in r²SCAN is typically 25 to 35% too narrow, by our tests."], "caution": "Some of these results are doubtful; see the notes after them.", "structure": {"cell": {"a": 4.212, "b": 14.497, "c": 5.823}, "sites": [["Ba", "4a", 0, 0.1463, 0], ["Zn", "4a", 0, 0.4122, 0.0375], ["F", "4a", 0, 0.0777, 0.5483], ["F", "4a", 0, 0.3012, 0.2394], ["F", "4a", 0, 0.3312, 0.767], ["F", "4a", 0, 0.4718, 0.3615]], "relaxed_in": "r²SCAN", "starting_structure": "a measured one from the Crystallography Open Database"}, "values": {"host_band_gap_eV": 7.14, "stable_charges": [2, 0], "further_charges_may_be_stable": true, "transition_levels": [{"charges": "+2/0", "above_valence_band_eV": 5.2, "below_conduction_band_eV": 1.94}]}, "ground_state": {"method": "r²SCAN", "program": "our DFT code", "energy_above_hull_meV_per_atom": 2, "magnetic_order": "none"}, "notes_on_the_results": {"notes": ["VASP then ran HSE06 on three of the defect's structures and on the perfect cell, with the atoms held. Those are the states that were stable in r²SCAN or might become so, and the hybrid hasn't tested any other charge. The valence-band top is the perfect cell's highest level, moved by r²SCAN's step from its k-point to the true top, and the gap of 7.1 eV is HSE06's by our DFT code.", "As the Fermi level rises through the gap, the defect's charge goes from +2 to 0. (+2/0) lies 5.20 eV above the valence-band top and 1.94 eV below the conduction-band bottom. It takes more than one electron at once (negative U), and there the charge +1 lies 0.65 eV higher. No negative state was found to be stable in the gap.", "Counting from the valence-band top, the study from r²SCAN's energies, in the same gap, has (+2/0) at 5.18 eV.", "At a charge of +2, it has 6 F at 1.94 to 2.32 Å. At a charge of 0, it has 4 F at 2.02 to 2.39 Å and 1 Zn at 2.36 Å, and one F atom has moved 1.3 Å away from it.", "No run was made at a negative charge, since the search stops where PBEsol shows no level of the defect's own for more electrons, so such a state isn't ruled out.", "HSE06 often makes so wide a gap too narrow, by a few tenths of an eV or, in the widest, by over 2 eV, so levels may lie further from one edge or both than is given, and one just inside the true gap may be missed."], "on_the_method": {"known_error": "This sort of defect wasn't checked systematically, but donors' levels deeper than 0.1 eV were 0.3 eV from measured ones on average, and anion vacancies' 0.5 eV."}}, "run_times": {"this_property": ["Our DFT code, r²SCAN single point (12 atoms, 48 k-points): 11 s on 4 vCPUs (AMD EPYC).", "Our DFT code, HSE06 single point with band energies (12 atoms, 36 k-points, bands at 3 k-points): 51 s on 16 vCPUs (AMD EPYC).", "Our DFT code, r²SCAN single point with band energies (12 atoms, 135 k-points, bands at 4 k-points): 13 s on 4 vCPUs (AMD EPYC).", "Our DFT code, r²SCAN DFPT Γ-point phonons, permittivity and Born charges with their ground state (12 atoms, 48 k-points, further k-points of its own for the field's response): 24 s on 16 vCPUs (AMD EPYC).", "pydefect, finite-size charge corrections, 9 runs: 2 to 3 s each on 4 vCPUs (AMD EPYC), summing to 20 s.", "Its runs, timed or not, include those on the perfect crystal, and the semilocal search for the defect's structures."]}}